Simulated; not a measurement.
{"property": "migration barrier of a dopant or an impurity", "host": "TiC", "host_structure": "rock-salt", "guest": "Nb", "defect": "Nb on a site of Ti, paired with a vacancy of Ti", "definition": "The highest point of the lowest path that was found on which the guest can travel without end in at least one direction, counted from the defect's lowest form (a form is a relaxed local minimum). As for diffusion in equilibrium, the path needn't pass through that form, though a guest that starts there has to get out of it first. In r²SCAN that form isn't the plain pair here, but the same atoms rearranged: Nb on a site of Ti, with a site of C empty 3.8 Å from its own, and a host atom on another element's site. Only paths on which the vacancy stays within 4.4 Å of the guest's site count, so the path has any way that the vacancy needs round the guest as well as their exchange. At most one host atom may be on a site of another element, and it has to stay near the guest. It leaves out the energy to form the vacancy.", "method": "Plane-wave PAW DFT in our DFT code, on the host's r²SCAN lattice, with the supercell fixed and all atoms free. Forms were relaxed from many starts and joined by climbing-image elastic bands, in r²SCAN at 420 eV, in 128 sites with 2×2×2 k-points. In all it took 67 relaxations and 85 bands in r²SCAN. r²SCAN's barrier is from single points on the deciding structures, at 520 eV with 4×4×4 k-points. It has no spin polarisation. There is no zero-point, thermal, spin–orbit or added dispersion term.", "known_errors": "r²SCAN missed 10 measured activation energies of solutes in Cu and Al by 0.23 eV on average (at worst 0.56 too low). No other host was checked. The search can miss a lower form or path. A second one, with other random starts and twice the effort, moved 3 of 97 barriers by over 0.1 eV. VASP, on the same structures, came within 0.02 eV of 18 r²SCAN barriers of closed-shell defects in hosts with a gap, on average, and 0.11 at worst.", "doubts": ["The C atoms round a vacancy of Ti can bond to each other in many ways, of which a search meets only some. A missed form would make this barrier too low, and a missed path too high. Going by like guests in r²SCAN, those errors could reach about 1 and 2 eV.", "Some of these results are doubtful; see the notes after them."], "migration_barrier_eV": {"r2SCAN": 7.14}, "r2SCAN_barrier_is_for_travel": "in all three dimensions", "highest_hop_in_which_the_guest_moves": {"top_over_the_lowest_form_eV": {"r2SCAN": 6.58}, "top_over_its_own_lower_end_in_r2SCAN_as_relaxed_eV": 5.33}, "directions": {"about": "These are r²SCAN's as relaxed, and those by extent count from form A. Directions and planes are in the conventional cell, and stand for their equivalents, which together may span more dimensions than one path does. All but the lowest had a lighter search, and so are upper bounds.", "r2SCAN_barriers_by_extent_of_travel_eV": {"in all three dimensions": 7.08}}, "path": {"about": "Structures and energies here are r²SCAN's as relaxed, before the final single points, and energies count from form A. A letter stands for all of a form's copies by symmetry, and a hop may be taken either way. Up to five of the lowest forms are listed, with those on the path. Other atoms than those named may lie well off their sites. In this host, C atoms can leave their sites and bond to each other inside the vacancy of Ti, which a form's words don't show, so one that reads as the plain pair may not be.", "forms": {"A": {"r2SCAN_energy_eV": 0.0, "is": "Nb on a site of Ti, with a site of C empty 3.8 Å from its own, and a host atom on another element's site. Nearest to the guest are 6 C at 2.15 to 2.27 Å."}, "B": {"r2SCAN_energy_eV": 0.07, "is": "Nb on a site of Ti, with a site of C empty 2.2 Å from its own, and a host atom on another element's site. Nearest to the guest are 5 C at 2.04 to 2.23 Å."}, "C": {"r2SCAN_energy_eV": 0.92, "is": "Nb on a site of Ti, with a site of C empty 2.2 Å from its own, and a host atom on another element's site. Nearest to the guest are 5 C at 2.04 to 2.27 Å."}, "D": {"r2SCAN_energy_eV": 0.98, "is": "Nb on a site of Ti, with a site of C empty 2.2 Å from its own, and a host atom on another element's site. Nearest to the guest are 4 C at 2.04 to 2.15 Å."}, "E": {"r2SCAN_energy_eV": 1.03, "is": "Nb on a site of Ti, with a site of C empty 3.8 Å from its own, and a host atom on another element's site. Nearest to the guest are 6 C at 2.12 to 2.29 Å."}, "F": {"r2SCAN_energy_eV": 1.06, "is": "Nb on a site of Ti, with a site of C empty 2.2 Å from its own, and a host atom on another element's site. Nearest to the guest are 4 C at 2.07 to 2.18 Å and 1 C at 2.54 Å."}, "G": {"r2SCAN_energy_eV": 1.18, "is": "Nb on a site of Ti, with a site of C empty 2.2 Å from its own, and a host atom on another element's site. Nearest to the guest are 5 C at 2.04 to 2.23 Å."}, "H": {"r2SCAN_energy_eV": 1.4, "is": "Nb on a site of Ti, with a site of Ti empty 3.1 Å from its own. Nearest to the guest are 6 C at 2.12 to 2.31 Å."}, "I": {"r2SCAN_energy_eV": 1.55, "is": "Nb on a site of Ti, with a site of Ti empty 3.1 Å from its own. Nearest to the guest are 6 C at 2.15 to 2.34 Å."}, "J": {"r2SCAN_energy_eV": 1.64, "is": "Nb on a site of Ti, with a site of C empty 2.2 Å from its own, and a host atom on another element's site. Nearest to the guest are 5 C at 2.03 to 2.24 Å."}, "K": {"r2SCAN_energy_eV": 2.77, "is": "Nb on a site of Ti, with a site of Ti empty 3.1 Å from its own. Nearest to the guest are 6 C at 2.14 to 2.23 Å."}, "L": {"r2SCAN_energy_eV": 2.92, "is": "Nb on a site of Ti, with a site of Ti empty 4.3 Å from its own. Nearest to the guest are 6 C at 2.13 to 2.19 Å."}, "M": {"r2SCAN_energy_eV": 4.87, "is": "Nb on a site of Ti, with a site of C empty 2.2 Å from its own, and a host atom on another element's site. Nearest to the guest are 5 C at 2.04 to 2.23 Å."}, "N": {"r2SCAN_energy_eV": 5.39, "is": "Nb on a site of Ti, with a site of Ti empty 4.3 Å from its own. Nearest to the guest are 6 C at 2.12 to 2.32 Å."}, "O": {"r2SCAN_energy_eV": 5.4, "is": "Nb on a site of Ti, with a site of Ti empty 2.2 Å from its own, and a host atom on another element's site. Nearest to the guest are 6 C at 2.12 to 2.23 Å."}}, "hops": [{"hop": 1, "between": ["D", "F"], "largest_moves": "C by 1.2 Å", "r2SCAN_energies_along_it_eV": [0.98, 1.16, 1.52, 1.28, 1.06]}, {"hop": 2, "between": ["F", "I"], "largest_moves": "C by 1.1 Å", "r2SCAN_energies_along_it_eV": [1.06, 1.46, 1.75, 1.68, 1.55]}, {"hop": 3, "between": ["I", "J"], "largest_moves": "C by 1.6 Å", "r2SCAN_energies_along_it_eV": [1.55, 1.78, 2.5, 2.2, 1.79, 1.64]}, {"hop": 4, "between": ["J", "K"], "largest_moves": "C by 2.4 Å", "r2SCAN_energies_along_it_eV": [1.64, 1.7, 2.3, 3.65, 4.03, 5.15, 4.33, 3.36, 2.78]}, {"hop": 5, "between": ["K", "H"], "largest_moves": "C by 2.0 Å", "r2SCAN_energies_along_it_eV": [2.77, 3.23, 4.21, 4.75, 3.7, 2.97, 1.85, 1.4]}, {"hop": 6, "between": ["N", "H"], "largest_moves": "Ti by 2.5 Å", "r2SCAN_energies_along_it_eV": [5.39, 6.02, 7.08, 6.11, 3.77, 2.16, 1.4], "is_the_highest": true}, {"hop": 7, "between": ["L", "N"], "largest_moves": "C by 1.9 Å", "r2SCAN_energies_along_it_eV": [2.92, 3.73, 5.61, 6.23, 6.15, 6.03, 5.81, 5.39]}, {"hop": 8, "between": ["G", "J"], "largest_moves": "C by 0.7 Å", "r2SCAN_energies_along_it_eV": [1.18, 1.48, 1.72, 1.67, 1.64]}, {"hop": 9, "between": ["O", "G"], "largest_moves": "Nb by 3.1 Å and C by 1.1 Å", "r2SCAN_energies_along_it_eV": [5.4, 5.95, 6.03, 6.01, 6.22, 6.52, 6.07, 4.52, 3.18, 1.58, 1.18]}, {"hop": 10, "between": ["M", "O"], "largest_moves": "C by 1.4 Å", "r2SCAN_energies_along_it_eV": [4.87, 5.03, 5.09, 5.43, 5.4]}, {"hop": 11, "between": ["I", "M"], "largest_moves": "C by 2.9 Å and C by 2.1 Å", "r2SCAN_energies_along_it_eV": [1.55, 2.05, 2.26, 1.72, 2.19, 4.54, 5.63, 5.93, 6.58, 5.28, 4.87]}], "a_sequence_of_hops_that_repeats": [1, 2, 3, 4, 5, 6, 7, 7, 6, 5, 4, 8, 9, 10, 11, 2, 1], "at_the_highest_saddle": "Nearest to the guest are 6 C at 2.02 to 2.32 Å."}, "r2SCAN_as_relaxed_by_sites_in_the_supercell_eV": {"128": 7.08}, "structures": {"about": "The cells are the host's r²SCAN ones. The atoms are those within 4.5 Å of the guest, in Å from it, as r²SCAN relaxed them. The saddle needn't lie beside the lowest form.", "space_group": "Fm-3m (225)", "conventional_cell_ang": [[4.328, 0.0, 0.0], [0.0, 4.328, 0.0], [0.0, 0.0, 4.328]], "supercell_ang": [[0.0, 8.655, 8.655], [8.655, 0.0, 8.655], [8.655, 8.655, 0.0]], "lowest_form": ["Nb 0.00 0.00 0.00", "C 0.04 -2.15 0.00", "C -2.15 0.04 0.00", "C 0.05 0.05 -2.17", "C 0.05 0.05 2.18", "C 0.26 2.25 0.00", "C 2.25 0.26 0.00", "Ti -2.16 -2.16 0.00", "Ti 0.01 -2.17 -2.17", "Ti -2.17 0.01 -2.17", "Ti 0.01 -2.17 2.18", "Ti -2.17 0.01 2.18", "Ti -0.09 2.21 -2.18", "Ti 2.21 -0.09 -2.18", "Ti 2.21 -0.09 2.19", "Ti -0.09 2.21 2.19", "Ti -2.19 2.22 0.00", "Ti 2.22 -2.19 0.00", "C 1.67 2.74 0.00", "C 2.74 1.67 0.00", "C -2.15 -2.15 -2.16", "C -2.15 -2.15 2.16", "C 2.19 -2.12 -2.16", "C -2.12 2.19 -2.16", "C 2.19 -2.12 2.16", "C -2.12 2.19 2.16", "Ti 0.02 -4.32 0.00", "Ti -4.32 0.02 0.00", "Ti 0.03 0.03 -4.32", "Ti 0.03 0.03 4.32", "Ti -0.05 4.42 0.00", "Ti 4.42 -0.05 0.00"], "highest_saddle": ["Nb 0.00 0.00 0.00", "C -0.17 -0.07 2.01", "C -2.13 0.00 0.00", "C 0.09 0.00 -2.17", "C 0.08 2.19 0.02", "C 0.07 -2.20 0.00", "C 2.31 -0.09 0.21", "Ti -2.08 0.01 -2.13", "Ti -2.11 2.20 0.02", "Ti -2.11 -2.20 0.02", "Ti 0.10 2.18 -2.14", "Ti 0.07 -2.19 -2.16", "Ti 0.00 -2.17 2.19", "Ti -2.16 0.01 2.21", "Ti 2.27 0.00 -2.15", "Ti 0.03 2.27 2.16", "Ti 2.25 2.19 0.10", "Ti 2.21 -2.27 -0.08", "C 2.79 -0.72 1.39", "Ti 1.22 0.19 3.24", "C 2.26 -1.77 2.16", "C -2.07 2.18 -2.13", "C -2.08 -2.18 -2.13", "C -2.10 -2.17 2.20", "C -2.11 2.18 2.19", "C 2.26 2.15 -2.11", "C 2.24 -2.17 -2.14", "C 2.22 2.13 2.27", "Ti -4.26 0.00 0.05", "Ti 0.11 0.01 -4.29", "Ti 0.07 -4.36 0.03", "Ti 0.08 4.36 0.02", "Ti 4.45 -0.03 -0.06"]}, "notes_on_the_results": {"doubts": ["The search reached its limit of time before it had tried every likely hop, so a lower path is likelier than usual."]}, "warnings_in_any_run_including_those_set_aside": {"cutoff_below_recommended": "The cutoff of 420 eV is below the recommended 500 eV.", "neb_end_point": "The last end point has a residual force of 0.111 eV/Å, so the barrier from this end point is underestimated.", "neb_electronic_states": "The barrier may be based on energies from two different electronic states.", "changed_orbitals": "An atom's p, d or f electrons moved to other orbitals or atoms between two SCF runs."}, "run_times": ["a stretch of the search, which is many r²SCAN relaxations and elastic bands, in our DFT code, 12 runs (127 atoms): 810 to 7,485 s each on 16 vCPUs (AMD EPYC).", "r²SCAN single point, at the higher cutoff and on the finer mesh, in our DFT code, 4 runs (127 atoms): 319 to 373 s each on 16 vCPUs (AMD EPYC)."]}